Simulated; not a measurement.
{"formula": "Bi6CoO8(SO4)2", "space_group": "C2", "property": "band gap", "method": {"name": "HSE06, without phonons or spin–orbit coupling, but for the values that name the coupling", "program": "dft", "known_error": "In our tests on 44 magnetic insulators of 3d metals, HSE06 missed the measured gap, mostly an edge of absorption, by 0.7 eV on average, and was usually too wide."}, "notes": ["The least direct gap is taken within one spin.", "HSE06's band edges were sought on its k-mesh, at points where the ground state's bands lie at or near their edges, and where its own levels pointed to a narrower gap. So a place that symmetry doesn't fix is usually taken from those bands, and is only rough.", "Excitations within a partly filled d shell can absorb light far below this gap.", "That is with the moments along c, and is only an estimate, since a magnet's band edges may be other states in the two methods.", "Coordinates of k are in the reciprocal axes of the conventional cell.", "The remaining notes are on the crystal's structure and ground state.", "r²SCAN+U can choose the wrong magnetic order, or give one to a crystal that really has none."], "caution": "The crystal's structure or ground state is in some doubt; see the notes after the results.", "values": {"band_gap_eV": 3.51, "gap_type": "indirect", "valence_top_at": "zone-boundary point k = (1, 0, −0.5)", "conduction_bottom_at": "Γ", "least_direct_gap_eV": 3.61, "least_direct_gap_at": "near k = (0.64, 0, −0.33)", "band_gap_with_spin_orbit_eV": 3.2, "sizes_of_the_largest_moments_within_atomic_spheres_μB": {"Co": 2.52}}, "structure": {"cell": {"a": 15.321, "b": 5.597, "c": 11.209, "beta": 131.02}, "sites": [["Bi", "4c", 0.0212, -0.005, 0.6934], ["Bi", "4c", 0.1541, 0.5, 0.6459], ["Bi", "4c", 0.1601, 0.5781, 0.994], ["Co", "2a", 0, 0.0243, 0], ["S", "4c", 0.1496, 0.4605, 0.2886], ["O", "2b", 0, 0.2697, 0.5], ["O", "2b", 0, 0.7502, 0.5], ["O", "4c", 0.0695, 0.4873, 0.3197], ["O", "4c", 0.0911, 0.9277, 0.9465], ["O", "4c", 0.1187, 0.237, 0.1945], ["O", "4c", 0.1325, 0.6675, 0.1912], ["O", "4c", 0.163, 0.7271, 0.813], ["O", "4c", 0.1727, 0.2308, 0.8156], ["O", "4c", 0.2294, 0.9442, 0.5659]], "relaxed_in": "r²SCAN+U (U = 2.3 eV on Co)", "starting_structure": "a calculated one from the Materials Project"}, "ground_state": {"method": "r²SCAN+U", "program": "dft", "energy_above_hull_meV_per_atom": 0, "band_gap_eV": 2.8, "band_gap_with_spin_orbit_eV": 2.49, "magnetic_order": "ferromagnetic", "kind_of_order_is_decided_in_this_method": false}, "notes_on_the_results": {"notes": ["Both edges belong to the minority spin.", "The gap with spin–orbit coupling is HSE06's, less the 0.31 eV that the coupling takes from the gap in r²SCAN+U on this structure.", "The remaining notes are on the crystal's structure and ground state.", "The magnetic order is undecided, since the lowest states are too close to rank with confidence."]}, "run_times": {"this_property": ["HSE06 single point with band energies (25 atoms, 24 k-points, bands at 3 k-points, spin-polarised): 2.2 min on 16 vCPUs (AMD EPYC)."]}}